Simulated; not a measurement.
{"material": "amorphous SiO₂/largely crystalline HfO₂ with an oxide layer of 50% Dy and 50% Sr", "family": "dipole layers between amorphous silica and largely crystalline hafnia", "design": {"dopant": "Dy", "codopant": "Sr", "share": 50}, "added_cations_1e14_per_cm2": {"Dy": 3.63, "Sr": 3.63}, "method": "Learned potentials made this structure. NEP89 quenched the two films, and PET-MAD relaxed them, and then, with every mass set to 25 u, melted the middle of the stack at 5000 K, held it at 3200 K for 4.5 ps, cooled it to 1400 K in 9 ps and then to 100 K, and relaxed it. r²SCAN in our DFT code at 500 eV (PAW, Γ point, dipole correction) then relaxed it for up to 12 steps, towards 0.12 eV/Å. Atoms tagged 0 stayed where the potentials put them, and those tagged 2 moved as one body. The undoped stacks' and crystalline oxides' values were calculated beforehand in our DFT code, with the same PAW files. A threshold shift is the vacuum step of a blank, which is the same stack with a layer of HfO₂, less this stack's. The learned potential is poor for open 4f shells, so it melted Y in place of Dy, and only the DFT relaxation tells the two apart. There Dy is trivalent, with its 4f electrons held in the core, so their levels are left out of the gap.", "check_against_measurements": "This method missed its check: for six elements, differences between mean shifts were 0.32 V off, where 0.25 was allowed and predicting no change gives 0.44. That supports a large change's direction, and not its size. The other quantities are unchecked. Measured with Dy alone, in other stacks: about −0.25 V from a 1 nm cap, of which an unknown share reached the interface (Van Elshocht et al., Journal of Vacuum Science and Technology B 27, 209, 2009). Measured with Sr alone, in other stacks: the most negative of five caps of unknown dose (Kirsch et al., Applied Physics Letters, 2008), whose shifts were 0.25 to 0.6 V in size (Sivasubramani et al., VLSI Symposium 2007).", "limits": "There is no silicon channel, gate metal or fixed charge, and the layer was put at the interface by hand. The potentials have no explicit long-range electrostatics. PET-MAD's energies favour large dipoles more than r²SCAN's do, so it probably exaggerates differences between layers. The slab's free faces can set its gap. The melt's height is fixed by an assumed volume for each oxide, which the added thickness mostly repeats.", "note": "This is one small glass. Its step scatters from glass to glass by 0.6 to 1.2 V, depending on the layer, so only the mean of many is a prediction. A state's shares are as our DFT code divides it among the atoms, and another division would give other shares.", "caution": "Some of these results are doubtful; see the notes after them.", "zero_of_the_shifts": "The blank only adds HfO₂ to HfO₂, which should shift nothing, yet its vacuum step lies 0.26 ± 0.05 V from that of the stack with no layer, for an unknown cause. So the zero of these shifts is unsure by about that much, and those from the blank were mostly more negative than the measured ones.", "threshold_shift_of_all_cells_V": {"mean": -0.905, "standard_error": 0.085, "cells": 127, "mean_from_the_stack_with_no_layer": -0.65}, "r2SCAN": {"vacuum_step_hafnia_less_silica_eV": -0.641, "slab_gap_eV": 3.833, "highest_filled_state_shares": {"Si": 0.0, "O": 0.93, "Hf": 0.01, "Sr": 0.03, "Dy": 0.02}, "lowest_empty_state_shares": {"Si": 0.0, "O": 0.4, "Hf": 0.6, "Sr": 0.0, "Dy": 0.0}, "threshold_shift_V": -1.138, "largest_force_left_eV_per_angstrom": 0.651, "dopants": {"Dy": {"effective_coordination_number": 4.71, "oxygen_bond_angstrom": 2.238, "share_of_its_oxygens_on_Si": 0.56, "share_of_its_oxygens_on_Hf": 0.56}, "Sr": {"effective_coordination_number": 5.25, "oxygen_bond_angstrom": 2.54, "share_of_its_oxygens_on_Si": 0.61, "share_of_its_oxygens_on_Hf": 0.33}}, "Si_O_Si_bridges": 39, "oxygens_on_one_Si": 18, "O_O_bonds": 0}, "structure_from_the_learned_potentials": {"cell_angstrom": [10.5, 10.5, 29.0], "elements": "Si O O Si O O O O O O O O O O Si O O O O Si O Si O Si O O O Si O O Si O Si Si O O O O O Si O O Si Si Si Si Si O O O O O O Si Si O O O Si Si Si Si O O O O O O Si Si O O O O O Hf O O Hf Hf O O O Hf Hf O Hf O Hf O O Hf O O O O O O O O O O Hf Hf O Hf O Hf Hf Hf O O Hf O O O O O O O O Hf O O O O O O Hf O O Hf O Hf Hf O Hf O Hf Hf Hf O O O O O Sr O Sr Dy Sr Dy O O Dy O O O Dy O Sr O", "tags": "011000001100101101111111010100100110011011101011111001101100001100000110122221121212221222111222221221211121111121112211121121211222111122212122111111111111111111", "positions_angstrom": [[5.218, 5.362, 7.937], [5.119, 6.027, 14.551], [8.782, 6.083, 9.911], [4.324, 3.213, 6.048], [1.137, 1.319, 5.864], [6.629, 0.207, 6.066], [0.399, 10.289, 8.018], [4.559, 6.758, 7.378], [0.364, 4.5, 9.498], [2.052, 7.578, 12.917], [2.836, 3.386, 5.406], [2.194, 7.564, 6.594], [0.787, 8.31, 10.017], [7.838, 1.337, 8.183], [0.995, 3.0, 9.153], [9.229, 6.214, 12.403], [4.456, 1.588, 6.177], [9.026, 9.474, 9.642], [7.354, 9.618, 11.774], [1.762, 2.957, 12.123], [5.338, 5.34, 9.567], [4.414, 9.855, 9.379], [3.818, 0.5, 10.415], [5.534, 4.484, 10.962], [0.028, 6.51, 5.445], [1.746, 2.512, 10.471], [10.154, 7.907, 7.599], [8.02, 6.026, 11.389], [5.563, 3.87, 5.172], [4.366, 4.037, 7.47], [8.911, 5.917, 16.765], [4.326, 9.26, 6.225], [7.028, 4.199, 5.874], [9.324, 4.866, 9.022], [6.86, 7.126, 11.395], [3.38, 8.829, 8.59], [7.637, 2.713, 6.082], [5.339, 8.878, 10.248], [3.302, 2.326, 12.345], [1.472, 2.885, 6.142], [2.095, 7.925, 18.136], [9.785, 9.981, 12.281], [6.158, 8.555, 11.601], [0.607, 7.782, 6.276], [3.758, 3.127, 19.355], [0.201, 0.11, 6.396], [8.731, 10.139, 11.107], [4.635, 4.911, 12.238], [7.117, 4.622, 11.497], [8.442, 1.283, 10.766], [5.258, 8.523, 12.917], [1.792, 2.91, 7.734], [9.182, 0.542, 6.085], [4.615, 4.594, 13.902], [8.674, 2.033, 9.335], [9.522, 5.233, 7.495], [1.483, 4.534, 12.168], [9.166, 4.745, 18.019], [10.381, 8.952, 8.831], [7.81, 1.194, 6.582], [5.103, 0.162, 6.618], [3.623, 8.076, 7.164], [8.323, 3.619, 9.331], [10.228, 2.028, 8.944], [5.194, 0.178, 8.226], [0.514, 9.245, 5.561], [6.644, 5.122, 7.169], [0.252, 3.848, 5.669], [9.777, 5.136, 5.908], [4.488, 1.703, 11.417], [7.405, 5.447, 16.382], [8.309, 4.967, 5.186], [0.285, 10.018, 20.138], [5.463, 8.537, 22.004], [5.464, 5.818, 21.819], [1.966, 7.072, 23.401], [1.965, 5.819, 21.819], [3.141, 4.384, 14.528], [8.997, 6.116, 19.735], [5.461, 1.817, 23.392], [7.252, 7.303, 19.724], [3.711, 0.524, 23.757], [5.048, 2.652, 18.49], [7.212, 9.655, 22.289], [0.213, 4.41, 22.307], [1.96, 3.292, 22.01], [3.589, 8.252, 13.945], [7.21, 2.964, 23.827], [8.96, 1.817, 23.395], [8.963, 3.295, 22.014], [7.418, 1.918, 19.273], [5.614, 6.715, 16.38], [6.962, 8.189, 16.31], [7.212, 8.219, 23.823], [1.956, 0.568, 21.806], [8.967, 5.823, 21.825], [8.96, 0.57, 21.806], [1.965, 8.539, 22.003], [7.13, 0.766, 14.754], [0.211, 2.964, 23.828], [5.461, 0.566, 21.805], [3.778, 4.583, 20.06], [3.713, 4.407, 22.299], [1.94, 0.838, 19.724], [8.884, 9.91, 18.208], [5.35, 6.32, 19.716], [3.714, 8.22, 23.822], [1.914, 6.431, 19.597], [8.946, 0.683, 19.741], [0.506, 3.628, 18.368], [3.923, 7.977, 15.943], [2.348, 2.696, 18.661], [5.464, 7.071, 23.402], [3.654, 7.148, 20.196], [10.492, 1.951, 19.379], [1.718, 5.234, 17.934], [7.21, 0.522, 23.762], [3.716, 5.776, 23.774], [1.719, 10.435, 17.954], [3.787, 0.304, 16.345], [3.681, 10.09, 19.751], [3.714, 9.655, 22.285], [5.723, 10.26, 18.061], [7.161, 9.993, 20.199], [7.214, 5.776, 23.779], [0.103, 7.351, 19.735], [8.964, 8.542, 22.011], [8.984, 7.227, 17.773], [7.143, 8.778, 18.278], [5.463, 3.291, 22.008], [0.221, 5.776, 23.782], [1.96, 1.817, 23.394], [0.199, 4.759, 20.156], [5.562, 0.887, 19.682], [3.717, 9.344, 17.669], [5.548, 1.077, 12.411], [0.215, 9.657, 22.287], [0.208, 0.522, 23.762], [8.966, 7.074, 23.408], [0.289, 8.898, 17.982], [7.213, 4.409, 22.304], [0.08, 9.324, 16.098], [3.711, 2.965, 23.823], [0.218, 8.22, 23.821], [5.328, 5.334, 17.92], [5.56, 3.312, 14.246], [1.596, 10.28, 11.844], [5.217, 2.922, 10.58], [8.542, 9.32, 14.654], [1.472, 4.976, 15.687], [7.596, 2.372, 13.053], [0.76, 6.484, 11.571], [3.09, 10.109, 13.84], [0.857, 1.985, 13.012], [6.921, 3.805, 18.113], [7.204, 4.758, 20.061], [3.771, 1.944, 20.462], [10.033, 5.95, 15.661], [5.052, 1.05, 14.625], [5.22, 7.821, 18.214], [1.483, 0.849, 15.549], [0.633, 3.165, 16.443]]}, "structure_after_r2SCAN": {"cell_angstrom": [10.5, 10.5, 29.0], "elements": "Si O O Si O O O O O O O O O O Si O O O O Si O Si O Si O O O Si O O Si O Si Si O O O O O Si O O Si Si Si Si Si O O O O O O Si Si O O O Si Si Si Si O O O O O O Si Si O O O O O Hf O O Hf Hf O O O Hf Hf O Hf O Hf O O Hf O O O O O O O O O O Hf Hf O Hf O Hf Hf Hf O O Hf O O O O O O O O Hf O O O O O O Hf O O Hf O Hf Hf O Hf O Hf Hf Hf O O O O O Sr O Sr Dy Sr Dy O O Dy O O O Dy O Sr O", "tags": "011000001100101101111111010100100110011011101011111001101100001100000110122221121212221222111222221221211121111121112211121121211222111122212122111111111111111111", "positions_angstrom": [[5.218, 5.362, 7.937], [5.062, 6.103, 14.258], [8.609, 6.159, 9.799], [4.324, 3.213, 6.048], [1.137, 1.319, 5.864], [6.629, 0.207, 6.066], [0.399, 10.289, 8.018], [4.559, 6.758, 7.378], [0.299, 4.584, 9.518], [2.108, 7.268, 13.054], [2.836, 3.386, 5.406], [2.194, 7.564, 6.594], [0.789, 8.312, 9.997], [7.838, 1.337, 8.183], [0.997, 3.128, 9.12], [9.29, 5.8, 12.232], [4.456, 1.588, 6.177], [8.982, 9.477, 9.528], [7.322, 9.613, 11.668], [1.922, 3.147, 11.941], [5.35, 5.281, 9.554], [4.536, 9.754, 9.373], [4.017, 0.332, 10.496], [5.585, 4.298, 10.87], [0.028, 6.51, 5.445], [2.0, 2.793, 10.301], [10.154, 7.907, 7.599], [7.992, 5.921, 11.327], [5.563, 3.87, 5.172], [4.366, 4.037, 7.47], [9.288, 6.498, 15.914], [4.326, 9.26, 6.225], [7.028, 4.199, 5.874], [9.258, 4.926, 9.007], [6.925, 7.074, 11.674], [3.38, 8.829, 8.59], [7.637, 2.713, 6.082], [5.562, 8.68, 9.99], [3.302, 2.264, 12.229], [1.472, 2.885, 6.142], [2.476, 8.478, 17.481], [9.86, 10.019, 11.993], [6.173, 8.506, 11.496], [0.607, 7.782, 6.276], [4.094, 3.726, 18.423], [0.201, 0.11, 6.396], [8.661, 10.175, 10.982], [4.76, 4.672, 12.186], [7.161, 4.497, 11.347], [8.381, 1.313, 10.725], [5.033, 8.627, 12.587], [1.792, 2.91, 7.734], [9.182, 0.542, 6.085], [4.917, 4.546, 13.852], [8.677, 2.057, 9.323], [9.522, 5.233, 7.495], [1.786, 4.72, 12.165], [9.49, 5.344, 17.174], [10.381, 8.952, 8.831], [7.81, 1.194, 6.582], [5.103, 0.162, 6.618], [3.623, 8.076, 7.164], [8.322, 3.63, 9.245], [10.288, 2.05, 9.105], [5.194, 0.178, 8.226], [0.514, 9.245, 5.561], [6.644, 5.122, 7.169], [0.252, 3.848, 5.669], [9.777, 5.136, 5.908], [4.61, 1.626, 11.472], [7.769, 6.082, 15.514], [8.309, 4.967, 5.186], [0.633, 10.619, 19.29], [5.826, 9.135, 21.128], [5.828, 6.416, 20.944], [2.33, 7.67, 22.526], [2.329, 6.417, 20.944], [3.548, 3.976, 14.463], [9.351, 6.679, 18.873], [5.824, 2.415, 22.517], [7.676, 7.92, 18.91], [4.075, 1.122, 22.882], [5.392, 3.232, 17.568], [7.576, 10.253, 21.414], [0.577, 5.008, 21.431], [2.324, 3.89, 21.135], [3.371, 8.671, 13.634], [7.573, 3.562, 22.951], [9.323, 2.415, 22.52], [9.326, 3.893, 21.139], [7.776, 2.537, 18.4], [5.908, 7.238, 15.63], [7.189, 8.822, 15.481], [7.576, 8.817, 22.948], [2.32, 1.166, 20.93], [9.33, 6.421, 20.95], [9.323, 1.168, 20.931], [2.328, 9.137, 21.127], [8.05, 1.318, 14.511], [0.574, 3.562, 22.953], [5.825, 1.164, 20.93], [4.082, 5.16, 19.169], [4.076, 5.005, 21.424], [2.283, 1.499, 18.883], [9.278, 10.502, 17.334], [5.769, 6.936, 18.921], [4.078, 8.818, 22.946], [2.305, 6.913, 18.789], [9.306, 1.297, 18.855], [0.841, 4.232, 17.441], [4.1, 8.253, 15.45], [2.694, 3.271, 17.729], [5.827, 7.669, 22.526], [4.038, 7.693, 19.379], [10.874, 2.528, 18.493], [2.078, 5.792, 17.075], [7.573, 1.12, 22.887], [4.08, 6.373, 22.899], [2.187, 10.994, 17.208], [4.139, 0.387, 15.361], [4.129, 10.668, 18.976], [4.077, 10.253, 21.41], [6.129, 10.946, 17.12], [7.506, 10.601, 19.305], [7.577, 6.374, 22.904], [0.465, 7.894, 18.914], [9.327, 9.14, 21.136], [9.317, 7.848, 16.886], [7.537, 9.371, 17.427], [5.827, 3.889, 21.132], [0.584, 6.374, 22.907], [2.323, 2.415, 22.518], [0.559, 5.321, 19.297], [5.918, 1.49, 18.819], [4.035, 9.775, 16.99], [5.655, 1.232, 12.573], [0.578, 10.255, 21.412], [0.572, 1.12, 22.887], [9.329, 7.672, 22.532], [0.701, 9.446, 17.306], [7.576, 5.007, 21.429], [0.745, 9.74, 15.424], [4.074, 3.563, 22.948], [0.581, 8.818, 22.946], [5.722, 5.926, 17.165], [6.225, 3.673, 14.327], [1.454, 10.743, 11.105], [5.247, 2.764, 10.442], [9.171, 9.738, 14.315], [1.969, 5.471, 14.748], [8.691, 3.018, 13.085], [0.761, 6.59, 11.585], [2.48, 10.212, 13.083], [0.734, 2.322, 12.597], [7.279, 4.4, 17.198], [7.56, 5.346, 19.195], [4.128, 2.556, 19.551], [10.443, 6.483, 14.85], [5.966, 1.499, 14.713], [5.646, 8.442, 17.479], [1.993, 1.457, 14.806], [0.794, 3.784, 15.55]]}, "notes_on_the_results": {"known_limit": "Where our DFT code holds a lanthanide's 4f shell in the core, it uses pslibrary's PAW files with an added f projector. That projector was set by agreement with VASP, so a repeat in VASP isn't wholly independent. "}, "run_times": ["melt and quench of 2 cells with the learned potential PET-MAD, 64 runs (162 atoms): 2,756 to 5,917 s each on 4 vCPUs (AMD EPYC, Intel Xeon).", "r²SCAN relaxation in our DFT code, 128 runs (162 atoms): 117 to 657 s each on 16 vCPUs (AMD EPYC, Intel Xeon).", "HSE06 single point in our DFT code, 3 runs (162 atoms): 577 to 1,061 s each on 16 vCPUs (AMD EPYC, Intel Xeon)."]}